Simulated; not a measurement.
{"formula": "TlScMo2O8", "space_group": "P-3m1", "property": "spin–orbit splittings at the band edges", "method": {"name": "r²SCAN with spin–orbit coupling", "program": "dft", "known_error": "In our tests on 11 semiconductors with no atom heavier than tellurium, r²SCAN's split-off energies were typically 5% under the measured ones (in Carrier and Wei, arXiv:cond-mat/0403409), while its gaps are usually too narrow, and its spin splittings have had only one test against measurement (Sakano et al., arXiv:1205.3005)."}, "notes": ["The bands, and so the gap, were made self-consistent with spin–orbit coupling, with no atom moved.", "The crystal has an inversion, which with time reversal keeps every level twofold, so no band's spins are split.", "The remaining notes are on the crystal's structure and ground state.", "A real form can lie above another if it is made at high pressure or temperature. DFT can also misrank two forms, as r²SCAN puts rutile above anatase, and hcp Co above bcc.", "In a wide-gap oxide of Ti, V, Nb, Ta, Mo or W, the gap in r²SCAN is typically 0 to 15% below the measured edge of absorption, by our tests."], "caution": "The crystal's structure or ground state is in some doubt; see the notes after the results.", "structure": {"cell": {"a": 5.815, "c": 7.42}, "sites": [["Tl", "1a", 0, 0, 0], ["Sc", "1b", 0, 0, 0.5], ["Mo", "2d", "1/3", "2/3", 0.2545], ["O", "2d", "1/3", "2/3", 0.0225], ["O", "6i", 0.1658, 0.8342, 0.3311]], "relaxed_in": "r²SCAN", "starting_structure": "a calculated one from the Materials Project"}, "values": {"r²SCAN_gap_without_the_coupling_eV": 3.93, "r²SCAN_gap_with_the_coupling_eV": 3.9, "valence_top_at": "A", "conduction_bottom_at": "Γ", "valence_spin_splitting_meV": 0, "valence_spin_splitting_coefficient_α_eV_Å": 0, "conduction_spin_splitting_meV": 0, "conduction_spin_splitting_coefficient_α_eV_Å": 0}, "ground_state": {"method": "r²SCAN", "program": "dft", "energy_above_hull_meV_per_atom": 7, "magnetic_order": "none"}, "notes_on_the_results": {"notes": ["Without the coupling, neither edge is a threefold level that lies clear of the other bands, so no split-off energy is given.", "The remaining notes are on the crystal's structure and ground state.", "The crystal lies 7 meV per atom above another structure of this formula, one from the Materials Project in space group Pnma."]}, "run_times": {"this_property": ["r²SCAN+SOC single point with band energies (12 atoms, 48 k-points, with a search for the band edges over many further k-points): 9 s on 16 vCPUs (AMD EPYC)."]}}